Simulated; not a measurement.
{"formula": "Sr2CaSbN", "space_group": "P4/mmm", "property": "surface energy and band edges", "of": {"face": "(0 0 1)", "terminations": ["CaSb, with Sr2N at 2.43 Å beneath it as cut", "Sr2N, with CaSb at 2.43 Å beneath it as cut"]}, "method": {"name": "r²SCAN+rVV10 on a slab", "program": "dft"}, "notes": ["The cut breaks 15.0 Sr–Sb (3.55 Å) and 3.8 Ca–N (2.43 Å) bonds per nm², for the two new faces together.", "The slab's two sides differ, so its energy and stress are their means, and any pair of numbers is in the order of the terminations.", "The slab is bare and stoichiometric. A learned potential (PET-OMat) chose its cut.", "The values leave out spin–orbit coupling."], "caution": "Some of these results are doubtful; see the notes after them.", "values": {"mean_surface_energy_J_per_m2": null, "ionisation_energy_eV": null, "electron_affinity_eV": null}, "structure": {"cell": {"a": 5.16, "c": 4.865}, "sites": [["Sr", "2e", 0, 0.5, 0.5], ["Ca", "1a", 0, 0, 0], ["Sb", "1c", 0.5, 0.5, 0], ["N", "1b", 0, 0, 0.5]], "relaxed_in": "r²SCAN+rVV10", "starting_structure": "a calculated one from the Alexandria database", "slab": {"atoms": 25, "thickness_A": 24.3, "surface_cell": {"a": 5.16, "b": 5.16, "gamma": 90.0}}}, "ground_state": {"method": "r²SCAN+rVV10", "program": "dft", "energy_above_hull_meV_per_atom": 16, "magnetic_order": "none"}, "notes_on_the_results": {"notes": ["As cut, the slab seems to have an electric field inside, from a polar cut or from charge that passes between its sides, and it wasn't relaxed. Another termination of this face needn't have one. Such a field tilts a slab's levels, and makes its energy depend on its thickness. So its figures are unreliable, and none is given as a value.", "The remaining notes are on the crystal's structure and ground state.", "In r²SCAN+rVV10, a gap as narrow as this crystal's is often half the real one, or less."], "on_the_method": {"known_error": "None applies, since it gives no value."}}, "run_times": {"this_property": ["The learned potential PET-OMat, first guess at the structure, which DFT may not use (5 atoms): 11 s on 4 vCPUs (AMD EPYC).", "The learned potential PET-OMat, screening and relaxations of candidate slabs, 3 runs (at most 128 atoms): from 29 s (1 face) to 3.5 min (12 faces) on 16 vCPUs (AMD EPYC), summing to 4.7 min.", "r²SCAN+rVV10 single point, 9 runs (cell with vacuum): from 20 s (20 atoms, 36 k-points) to 49 s (50 atoms, 18 k-points) on 16 vCPUs (AMD EPYC), summing to 4.7 min.", "r²SCAN+rVV10 single point, 11 runs: from 8 s (5 atoms, 252 k-points) to 47 s (30 atoms, 8 k-points, cell with vacuum) on 4 vCPUs (AMD EPYC), summing to 4.2 min.", "r²SCAN+rVV10 relaxation in a fixed cell, 6 runs (cell with vacuum): from 24 s (20 atoms, 20 k-points, 5 steps) to 79 s (50 atoms, 15 k-points, 6 steps) on 16 vCPUs (AMD EPYC), summing to 4.6 min.", "r²SCAN+rVV10 single point with band energies, 3 runs (cell with vacuum): from 55 s (30 atoms, 24 k-points, bands at 22 k-points) to 1.7 min (50 atoms, 18 k-points, bands at 18 k-points) on 16 vCPUs (AMD EPYC), summing to 3.8 min.", "r²SCAN+rVV10 single point with band energies, 2 runs (5 atoms, bands at 1 k-point): 6 s (128 k-points) and 7 s (108 k-points) on 4 vCPUs (AMD EPYC).", "HSE06 single point (5 atoms, 108 k-points): 10 s on 16 vCPUs (AMD EPYC).", "HSE06 single point, 3 runs (cell with vacuum): from 62 s (20 atoms, 12 k-points) to 2.0 min (30 atoms, 8 k-points) on 16 vCPUs (AMD EPYC), summing to 4.8 min.", "Together these used 6.4 vCPU-hours.", "These runs were for 5 cuts of its faces together."]}}